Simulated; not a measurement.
{"fragment": "CH3C(O)2CHC(CH)O", "formula": "C5H5O3", "face": "Ir(100)", "about": "Part of a network of reactions for the thermal atomic layer deposition of Ir on itself. The slab was cut from the crystal at rev-vdW-DF2's lattice (a = 3.859 Å), and is 7.7 Å thick, with its lowest 60% of atoms held. In rev-vdW-DF2 its surface energy is 22% above that of the lowest face that was tried, (111). In rev-vdW-DF2's tests of this slab with Cl, CO and an adatom, a finer k-mesh than the energies' moved an energy of adsorption by up to 0.009 eV (0.5%), a wider cell (where the site was the same) by 0.02 eV (0.9%), and more held layers by 0.06 eV (3.3%), where the percentages are of those energies' mean size. This face is as it was cut. A real clean Ir(100) takes on a denser, nearly hexagonal top layer, which many adsorbates undo, and which wasn't calculated.", "method": "Plane-wave PAW DFT. rev-vdW-DF2 made the structures and vibrations, from starts that learned potentials proposed, and r²SCAN+rVV10, optB88-vdW and RPBE are single points on those structures. optB88-vdW is close kin to rev-vdW-DF2, so their agreement shows little, and RPBE has no dispersion, so it binds large fragments too weakly. A star marks what is adsorbed. Each fragment is alone in its cell on a clean face, where a film that grows is crowded and rough. Energies are electronic, with no zero-point energy unless they say so. The slab is Ir80, with its lowest 48 atoms held, in a cell of 1.19 nm² by 25 Å, with a dipole correction. Its k-mesh is 2×2 shifted for structures and 3×3 shifted for energies, which are extrapolated from a Gaussian smearing of 0.2 eV. Each energy had a search for lower electronic states. rev-vdW-DF2's also tested for a magnet, and the other methods have spin only where it found one. Free molecules and solids were relaxed in rev-vdW-DF2 too, in cells and meshes of their own, and each method has one cutoff for them and the slab. Atoms count as bonded within 1.22 times the sum of their covalent radii plus 0.1 Å, and hollows of different stacking aren't told apart. Wavenumbers are with the slab held still, so by the reduced mass the stretch of a bond to one of its atoms is too low, by up to about half where that atom is much the lighter.", "search": "The learned potential PET-MAD relaxed 112 starts, which were made by docking it at random sites. It then tried 96 changes to the lowest. Another learned potential relaxed 144 more starts. DFT relaxed 3 of the proposed structures.", "known_errors": ["Against 9 binding energies of H, O and small molecules on Ru, Rh and Ir, derived from measurements, the mean absolute error was 0.33 eV (29% of the mean size) in rev-vdW-DF2, 0.49 (43%) in r²SCAN+rVV10, 0.33 (29%) in optB88-vdW and 0.29 (25%) in RPBE. In rev-vdW-DF2, all of them were too strong. RPBE's error is mostly that of NH₃ and two alkanes, which it binds too weakly or not at all. In rev-vdW-DF2, 7 differences between them of over 0.2 eV (0.61 on average) were 25% off, and 100% had the right sign. So rev-vdW-DF2 missed our pass mark (0.2 eV and 25%, with differences under 50% off and 85% right in sign). Trends between faces are barely tested. No measured case had a halogen, a precursor or a large ligand, or was on Mo or a compound.", "A random 75 early fragments were searched again, about three times as hard and from another seed. In rev-vdW-DF2 that found a state over 0.1 eV lower (3% of a mean formation energy) in 6 of them, by at most 0.8 eV. The larger ones among them had had about 50 to 65 starts on PET-MAD, where later ones have 112."], "first_starts_that_became_something_else_on_PET-MAD": {"CH3C(O)CHC(CH)O* + O*": 13, "cyclo[C(CH3)(O)CH(C(CH)(O))O]*": 6, "CH3C(O)2CHC(C)O* + H*": 6, "CH3C(O)OCHC(CH)O*": 6, "others": 13}, "formation_energy_eV": {"reaction": "5 CH4(g) + 3 H2O(g) → CH3C(O)2CHC(CH)O* + 10.5 H2(g)", "rev-vdW-DF2": 4.8, "r²SCAN+rVV10": 5.18, "optB88-vdW": 4.73, "RPBE": 7.67, "range": "2.94 eV, 53% of their mean size (0.45 eV without RPBE)", "signs": "agree"}, "in_rev-vdW-DF2": {"bonded": "C to 2 Ir; C to 1 Ir (×2); O to 1 Ir (×2); O to 2 Ir", "bonds_to_the_slab_Å": {"C1–Ir(s)": [2.05, 2.07], "C3–Ir(s)": [2.49], "O4–Ir(s)": [2.08], "C5–Ir(s)": [2.11], "O12–Ir(s)": [2.1, 2.1], "O13–Ir(s)": [2.0]}, "own_bonds_Å": {"C1–C3": 1.49, "C3–O4": 1.32, "C3–C5": 1.46, "C5–C7": 1.55, "C7–C8": 1.52, "C7–O12": 1.49, "C7–O13": 1.38}, "bader_charge_e": -1.36, "bader_charges_e": {"C1": -0.25, "C3": 0.65, "O4": -1.0, "C5": -0.12, "C7": 0.92, "C8": 0.04, "O12": -0.88, "O13": -0.95}, "work_function_eV": {"clean": 5.81, "with_it": 5.25}, "d_band_centre_of_the_bonded_atoms_when_clean_eV": -2.02, "largest_move_of_a_slab_atom_Å": 0.15, "wavenumbers_cm-1": "144 159 173 208 222 260 331 337 353 396 425 498 503 545 580 599 618 652 661 759 803 874 911 919 1033 1080 1097 1121 1176 1212 1291 1347 1420 1429 2960 2973 3011 3038 3044", "poses_and_their_eV_above_it_on_the_structures_mesh": [["C to 2 Ir; C to 1 Ir (×2); O to 1 Ir (×2); O to 2 Ir", 0.0], ["C to 2 Ir; C to 1 Ir; O to 2 Ir; O to 1 Ir", 0.37]], "structure_Å": "C1 0.00 0.00 1.60; H2 0.69 -0.01 2.46; C3 -1.44 0.22 1.94; O4 -2.20 -0.84 2.11; C5 -2.00 1.56 2.08; H6 -2.95 1.58 2.62; C7 -1.18 2.84 2.38; C8 -0.78 2.97 3.84; H9 -0.15 2.12 4.13; H10 -0.22 3.90 3.98; H11 -1.68 2.99 4.47; O12 0.10 2.86 1.61; O13 -1.95 3.94 2.02; Ir(s) 0.43 1.40 0.13; Ir(s) 0.39 -1.29 0.06; Ir(s) -2.40 1.47 0.01; Ir(s) -2.41 -1.31 0.09; Ir(s) 0.42 4.23 0.06; Ir(s) -2.38 4.19 0.09"}, "run_times": ["a search for a fragment's poses with the learned potential PET-MAD (93 atoms): 936 s on 16 vCPUs (Intel Xeon).", "relaxations with a learned potential, and not DFT (93 atoms): 38 s on one shared H100.", "rev-vdW-DF2 relaxation of a slab, 4 runs (80 to 93 atoms): 58 to 333 s each on 16 vCPUs (AMD EPYC, Intel Xeon).", "rev-vdW-DF2 single point on a slab, with a search for lower electronic states, 3 runs (80 to 93 atoms): 29 to 641 s each on 16 vCPUs (AMD EPYC).", "r²SCAN+rVV10 single point on a slab, with a search for lower electronic states, 2 runs (80 to 93 atoms): 193 to 293 s each on 16 vCPUs (AMD EPYC).", "optB88-vdW single point on a slab, with a search for lower electronic states, 2 runs (80 to 93 atoms): 49 to 105 s each on 16 vCPUs (AMD EPYC).", "RPBE single point on a slab, with a search for lower electronic states, 2 runs (80 to 93 atoms): 56 to 74 s each on 16 vCPUs (AMD EPYC, Intel Xeon).", "rev-vdW-DF2 force constants of an adsorbate by finite differences in the DFT code, 3 runs (93 atoms): 462 to 712 s each on 16 vCPUs (AMD EPYC)."]}